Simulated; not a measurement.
{"formula": "WTe3O12", "space_group": "P2", "property": "relaxed structure and formation energy", "method": {"name": "r²SCAN", "program": "our DFT code", "known_error": "On oxides and halides in our tests, it missed measured formation enthalpies by 0.07 eV per atom and volumes by 1% on average. Its competing phases and elements may have used any of our builds. Put on one zero, their energies agreed within 0.13 meV per atom in nine of ten, but about one magnetic run in fifty ended in another state."}, "notes": ["A learned potential took the relaxation's first steps, and DFT finished it. No distortion of lower symmetry was looked for, except any that an order of spins or orbitals brings, so the crystal may be unstable against one.", "The values with spin–orbit coupling rest on a further run, with no atom moved. All the others leave it out. In our tests on six compounds, our DFT code and VASP differed by 0.01 eV per atom on average in the coupling's effect on the formation energy.", "The hull is built from a list of measured and predicted phases of these elements, in the same method. Most of those were relaxed by a learned potential and then loosely by DFT, which in a few left the potential's cell as it was.", "In our tests the cohesive energies of 22 transition metals missed by 0.4 eV per atom on average, and a compound carries its elements' errors in proportion.", "A label such as Te1 counts that element's sites, in the structure's order.", "The formation energy is relative to bcc W, trigonal Te and O₂ molecules.", "The relaxed crystal is itself among the listed phases, one from the Materials Project.", "The gap in r²SCAN is typically 20 to 30% too narrow, by our tests."], "structure": {"cell": {"a": 4.89, "b": 8.403, "c": 5.17, "beta": 92.93}, "sites": [["W", "1a", 0, 0, 0], ["Te", "1b", 0, 0.1882, 0.5], ["Te", "1c", 0.5, 0.6809, 0], ["Te", "1d", 0.5, 0.4995, 0.5], ["O", "2e", 0.2027, 0.1638, 0.1957], ["O", "2e", 0.2094, 0.0283, 0.696], ["O", "2e", 0.2535, 0.3472, 0.6345], ["O", "2e", 0.2573, 0.8445, 0.1041], ["O", "2e", 0.285, 0.5204, 0.177], ["O", "2e", 0.2918, 0.6657, 0.675]], "relaxed_in": "r²SCAN", "before_relaxation": {"source": "a calculated one from the Alexandria database", "space_group": "P2", "cell": {"a": 5.005, "b": 8.514, "c": 5.249, "beta": 92.08}, "sites": [["W", "1a", 0, 0, 0], ["Te", "1b", 0, 0.1893, 0.5], ["Te", "1c", 0.5, 0.6809, 0], ["Te", "1d", 0.5, 0.4998, 0.5], ["O", "2e", 0.2022, 0.1653, 0.1931], ["O", "2e", 0.2075, 0.0284, 0.6927], ["O", "2e", 0.2524, 0.3472, 0.6356], ["O", "2e", 0.2568, 0.8439, 0.1052], ["O", "2e", 0.2871, 0.52, 0.1799], ["O", "2e", 0.2935, 0.666, 0.6782]]}}, "values": {"formation_energy_eV_per_atom": -1.204, "energy_above_hull_meV_per_atom": 73, "cohesive_energy_eV_per_atom": 4.26, "band_gap_eV": 2.48, "gap_is_direct": false, "least_direct_gap_eV": 2.52, "density_g_per_cm3": 5.94, "volume_Å3_per_atom": 13.26, "magnetic_order": "none", "formation_energy_with_spin_orbit_eV_per_atom": -1.187, "band_gap_with_spin_orbit_eV": 2.48, "least_direct_gap_with_spin_orbit_eV": 2.52, "dimensions_of_bonding": 3, "is_polar": true, "nearest_neighbours_Å": {"W–O": 1.87, "Te–O": 1.91}, "neighbours": {"W": "6 O (2 at 1.87, 2 at 1.93 and 2 at 1.95 Å) [WO₆ octahedron, angles 77 to 103°]", "Te1, Te2 and Te3": "6 O at 1.91 to 1.97 Å [TeO₆ octahedron, angles 77 to 97°]", "O1, O2 and O4": "1 Te at 1.91 to 1.94 Å and 1 W at 1.87 to 1.95 Å (Te–O–W 103 to 147°)", "O3": "2 Te at 1.91 and 1.93 Å (138° apart)", "O5 and O6": "2 Te at 1.92 to 1.97 Å (101° apart)"}, "lowest_mixture_of_other_formulas": [{"formula": "TeO3", "space_group": "R-3c", "share_of_atoms": 0.75, "formation_energy_eV_per_atom": -0.932, "structure_is_from": "the Materials Project"}, {"formula": "WO3", "space_group": "Pbcn", "share_of_atoms": 0.25, "formation_energy_eV_per_atom": -2.313, "structure_is_from": "the Materials Project"}], "energy_above_that_mixture_meV_per_atom": 73}, "notes_on_the_results": {"notes": ["Through its 6 O, W shares edges with 2 Te, and corners with 2 Te. Through its 6 O, Te1 shares edges with 2 W, and corners with 2 Te (Te–O–Te 138°). Through its 6 O, Te2 shares edges with 2 Te, and corners with 2 W. Through its 6 O, Te3 shares edges with 2 Te, and corners with 2 Te (Te–O–Te 138°).", "Another structure of this formula, one from the Materials Project in space group P-1, lies 62 meV per atom below the crystal. That structure has a formation energy of −1.265 eV per atom and 11.8 Å³ per atom, and is listed with 16 atoms in its primitive cell. On its own mesh of k-points, that structure's gap is 2.5 eV in r²SCAN.", "No moments survive from a start with parallel spins.", "The band gap is indirect, from the zone-boundary point k = (0, 0, 0.5) to Γ. The least direct gap lies at Γ. Here k is in the reciprocal axes of the conventional cell."]}, "run_times": {"relaxation_and_ground_state": ["The learned potential PET-MAD, first guess at the structure, which DFT may not use (16 atoms): 12 s on 4 vCPUs (Intel Xeon).", "Our DFT code, r²SCAN single point, 2 runs (16 atoms): 12 s (36 k-points) and 38 s (48 k-points, spin-polarised) on 4 vCPUs (AMD EPYC).", "Our DFT code, r²SCAN single point (16 atoms, 180 k-points): 13 s on 16 vCPUs (AMD EPYC).", "Our DFT code, r²SCAN relaxation (16 atoms, 48 k-points, 7 steps): 10 s on 16 vCPUs (AMD EPYC).", "Our DFT code, r²SCAN single point with band energies (16 atoms, 48 k-points, bands at 109 k-points): 14 s on 16 vCPUs (AMD EPYC).", "Our DFT code, r²SCAN single point with band energies (16 atoms, 48 k-points, bands at 10 k-points): 17 s on 4 vCPUs (AMD EPYC).", "Our DFT code, r²SCAN+SOC single point with band energies (16 atoms, 36 k-points, bands at 14 k-points): 20 s on 16 vCPUs (AMD EPYC).", "Together these used 20 vCPU-minutes."]}}